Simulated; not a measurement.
{"formula": "BiAlO3", "space_group": "R3c", "property": "point defect", "of": {"defect": "interstitial H"}, "method": {"name": "DD-RSH-CAM supercell at one k-point, with the atoms held where r²SCAN left them after a search in PBEsol, and corrected for its size", "program": "VASP 6.6.1, with our DFT code for the band gap and the permittivities, and pydefect 0.10.1 for the correction", "known_error": "Hydrogen's levels were 0.13 eV from measured ones on average in eight semiconductors, though in wide gaps it came out deep where a shallow state is also seen."}, "notes": ["Charges from +1 to −1 were calculated, in a supercell of 80 atoms whose images lie 10.7 Å apart. There, at one mean-value k-point, away from Γ, VASP relaxed ten defect structures with PBEsol, and then, with r²SCAN, the best at each charge that the defect held. A relaxation stops, often at its first step in the second functional, once it is predicted to gain under 4 meV more in the first or 8 meV in the second, and that gain is counted. One that runs out of steps may have up to 50 meV left. The size correction (after Kumagai and Oba) uses a static permittivity of 30 to 56 by axis.", "VASP then ran DD-RSH-CAM on four of the defect's structures and on the perfect cell, with the atoms held. Those are the states that were stable in r²SCAN or might become so, and the hybrid hasn't tested any other charge. The valence-band top is the perfect cell's highest level, moved by r²SCAN's step from its k-point to the true top, and the gap of 4.7 eV is DD-RSH-CAM's by our DFT code. These values leave out spin–orbit coupling, which narrows the ground state's gap by 0.43 eV. DD-RSH-CAM's share of exact exchange falls from 100% at short range to 18% at long range, which is the inverse of the crystal's electronic permittivity, and is half way between at 0.3 Å.", "Only its likeliest places were calculated, so a lower one may have been missed. Only the nearest neighbours are listed, so longer bonds may be left out.", "In our tests on nine oxides of Zn, Cd or main-group metals, DD-RSH-CAM's gap was always wider than the measured one, by 0.7 eV on average. So this gap may be too wide, and levels may lie nearer one edge or both than is given.", "The remaining notes are on the crystal's structure and ground state.", "The measured crystal that matches it was made under high pressure, and may be only metastable at normal pressure.", "A real form can lie above another if it is made at high pressure or temperature. DFT can also misrank two forms, as r²SCAN puts rutile above anatase, and hcp Co above bcc.", "With spin–orbit coupling a gap in r²SCAN is usually too narrow, so it needn't be nearer the real one than the gap without."], "caution": "The crystal's structure or ground state is in some doubt; see the notes after the results.", "structure": {"cell": {"a": 5.373, "c": 13.358}, "sites": [["Bi", "6a", 0, 0, 0], ["Al", "6a", 0, 0, 0.2241], ["O", "18b", 0.1352, 0.3445, 0.295]], "relaxed_in": "r²SCAN", "starting_structure": "a measured one from the Crystallography Open Database"}, "values": {"host_band_gap_eV": 4.69, "stable_charges": [1, -1], "transition_levels": [{"charges": "+1/-1", "above_valence_band_eV": 4.38, "below_conduction_band_eV": 0.31}]}, "ground_state": {"method": "r²SCAN", "program": "our DFT code", "energy_above_hull_meV_per_atom": 53, "magnetic_order": "none"}, "notes_on_the_results": {"notes": ["As the Fermi level rises through the gap, the defect's charge goes from +1 to −1. (+1/−1) lies 4.38 eV above the valence-band top and 0.31 eV below the conduction-band bottom. It takes more than one electron at once (negative U), and there the charge 0 lies 0.31 eV higher by a hydrogen-like estimate.", "Counting from the valence-band top, the study from r²SCAN's energies, in HSE06's gap of 4.1 eV, has (+1/−1) at 3.83 eV. That puts (+1/−1) 0.31 eV below HSE06's conduction-band bottom.", "At a charge of +1, it has 1 O at 0.98 Å. At a charge of −1, it has 2 Bi at 1.81 to 2.16 Å and 3 O at 2.04 to 2.14 Å.", "The remaining notes are on the crystal's structure and ground state.", "Another structure of this formula, one built by analogy with a form of BiGaO₃, in space group Pcca, lies 7 meV per atom below the crystal.", "Without spin–orbit coupling, a wide gap in r²SCAN of an oxide of Bi is typically within about 10% of the measured edge of absorption."]}, "run_times": {"this_property": ["Our DFT code, r²SCAN DFPT permittivity and Born charges with their ground state (10 atoms, 108 k-points, further k-points of its own for the field's response): 11 s on 4 vCPUs (AMD EPYC).", "Our DFT code, RPA@r²SCAN dielectric matrix at one q-point with its ground state (10 atoms, 4 k-points, 999 empty bands, 150 eV screening cutoff): 7 s on 16 vCPUs (AMD EPYC).", "Our DFT code, DD-RSH-CAM single point (10 atoms, 4×4×4 k-mesh): 14 s on 16 vCPUs (AMD EPYC).", "Our DFT code, DD-RSH-CAM's screened stand-in single point with band energies (10 atoms, 4×4×4 k-mesh, bands at 1 k-point): 19 s on 16 vCPUs (AMD EPYC).", "Our DFT code, r²SCAN single point (10 atoms, 108 k-points): 6 s on 4 vCPUs (AMD EPYC).", "Our DFT code, HSE06 single point with band energies (10 atoms, 4×4×4 k-mesh, bands at 1 k-point): 13 s on 16 vCPUs (AMD EPYC).", "Our DFT code, r²SCAN single point with band energies (10 atoms, 196 k-points, bands at 4 k-points): 8 s on 4 vCPUs (AMD EPYC).", "Our DFT code, r²SCAN DFPT Γ-point phonons, permittivity and Born charges with their ground state (10 atoms, 108 k-points, further k-points of its own for the field's response): 13 s on 16 vCPUs (AMD EPYC).", "pydefect, finite-size charge corrections, 19 runs: 2 to 4 s each on 4 vCPUs, summing to 44 s.", "Its runs, timed or not, include those on the perfect crystal, and the semilocal search for the defect's structures."]}}